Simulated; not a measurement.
{"formula": "ScCoSb", "space_group": "P-62m", "property": "orbital make-up of the electronic states", "method": {"name": "r²SCAN, with Löwdin's projections of the states", "program": "our DFT code", "known_error": "In our tests on 61 crystals, our DFT code and VASP agreed within 0.05 eV on a centre and 1 point on a share nine times in ten, but another choice of orbitals often changes a share by 10 to 60% of itself, and typically moves a centre by 0.1 eV, or by 0.3 for an early metal's d and 0.7 for a metal's p."}, "notes": ["Our DFT code projects the states on free atoms' orbitals, made orthogonal by Löwdin's method, and our own script averages over energy, so counts and shares are approximate.", "A shell's centre is the mean energy of the middle 80% of its filled states, over all its element's atoms, and its marks are the means around their 10% and 90% points. Its count includes its share of the bonds, so a formally empty shell has one too.", "Energies are from the Fermi level, and states are counted down to −12 eV, or −17 for Sc 3d, Sb 5s and Sb 5p. A shell may have gaps between its marks, so its centre is a mean and needn't be a level. Weight in a distant band can pull a mark far out, and the centre too.", "Densities of states are of both spins, and are converged to about 5%, except beside narrow peaks and in dips. Those at the Fermi level are averaged over about 0.1 eV, so beside a steep edge they take in its tail.", "The rest of the states lies in shells that aren't named, such as most elements' outer s, or in no orbital, as between the atoms. Most metals' empty p shells aren't projected on, so their neighbours' counts and shares take in part of that weight.", "The d shell of Sc is wide enough to take in part of the neighbours' states, so its weight in the filled states and at the Fermi level can be too high.", "These states are calculated without spin–orbit coupling, which would split Sb 5p.", "The remaining notes are on the crystal's structure and ground state.", "r²SCAN puts the magnetic metals Cr, Fe and Co too low in energy beside many of their compounds, so one that has been made can seem unstable, most of all where that element is among its competing phases.", "r²SCAN can give a metal moments that are too large, or that the real one lacks, and can choose the wrong order."], "caution": "The crystal's structure or ground state is in some doubt; see the notes after the results.", "structure": {"cell": {"a": 6.783, "c": 4.049}, "sites": [["Sc", "3f", 0.4204, 0, 0], ["Co", "3g", 0.7577, 0, 0.5], ["Sb", "1a", 0, 0, 0], ["Sb", "2d", "1/3", "2/3", 0.5]], "relaxed_in": "r²SCAN", "starting_structure": "a guess, made by putting other elements into a structure that a learned potential had relaxed, and scaling its cell"}, "values": {"filled_shells": {"Sc 3d": {"electrons_per_atom": 2.0, "centre_eV": -2.32, "lower_mark_eV": -6.5, "upper_mark_eV": -0.6}, "Co 3d": {"electrons_per_atom": 8.0, "centre_eV": -1.83, "lower_mark_eV": -3.6, "upper_mark_eV": -0.6}, "Sb 5s": {"electrons_per_atom": 1.5, "centre_eV": -10.57, "lower_mark_eV": -11.4, "upper_mark_eV": -8.2}, "Sb 5p": {"electrons_per_atom": 3.9, "centre_eV": -3.94, "lower_mark_eV": -5.7, "upper_mark_eV": -1.8}}, "states_at_the_fermi_level_per_eV_per_atom": 0.18, "mean_states_per_eV_per_atom_in_ranges_from_the_fermi_level": {"−1.5 to 0 eV": 0.97, "−0.3 to 0 eV": 0.37, "0 to 0.3 eV": 0.16, "0 to 1.5 eV": 0.79}, "shares_at_the_fermi_level_percent": {"Sc 3d": 44, "Co 3d": 40, "Sb 5p": 7, "Sb 5s": 1, "the rest": 8}, "states_at_the_fermi_level_per_eV_per_atom_of_its_element": {"Sc 3d": 0.23, "Co 3d": 0.21, "Sb 5s": 0.003, "Sb 5p": 0.04}}, "ground_state": {"method": "r²SCAN", "program": "our DFT code", "energy_above_hull_meV_per_atom": 149, "magnetic_order": "antiferromagnetic"}, "notes_on_the_results": {"notes": ["Within 1.5 eV of the Fermi level the density of states, per eV and atom and averaged over about 0.1 eV, is highest (1.68) at −1.05 eV. It stays above half of that from −2.28 to −0.48 eV, which reaches beyond those 1.5 eV. Within 1.5 eV of the Fermi level it is lowest (0.15) at +0.15 eV.", "The remaining notes are on the crystal's structure and ground state.", "Another structure of this formula, one built by analogy with a form of ScCoP, in space group Pnma, lies 51 meV per atom below the crystal."]}, "run_times": {"this_property": ["Our DFT code, r²SCAN single point with density of states (18 atoms, 180 k-points, 968-point k-mesh for the density of states, spin-polarised): 1.8 min on 16 vCPUs (Intel Xeon)."]}}